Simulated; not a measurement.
{"material": "amorphous SiO₂/largely crystalline HfO₂ with an oxide layer of 75% Ta and 25% Cs", "family": "dipole layers between amorphous silica and largely crystalline hafnia", "design": {"dopant": "Ta", "codopant": "Cs", "share": 25}, "added_cations_1e14_per_cm2": {"Cs": 1.81, "Ta": 5.44}, "method": "Learned potentials made this structure. NEP89 quenched the two films, and PET-MAD relaxed them, and then, with every mass set to 25 u, melted the middle of the stack at 5000 K, held it at 3200 K for 4.5 ps, cooled it to 1400 K in 9 ps and then to 100 K, and relaxed it. r²SCAN at 500 eV (PAW, Γ point, dipole correction) then relaxed it for up to 12 steps, towards 0.12 eV/Å. Atoms tagged 0 stayed where the potentials put them, and those tagged 2 moved as one body. The undoped stacks' and crystalline oxides' values were calculated beforehand in the DFT code, with the same PAW files. A threshold shift is the vacuum step of a blank, which is the same stack with a layer of HfO₂, less this stack's.", "check_against_measurements": "This method missed its check: for six elements, differences between mean shifts were 0.32 V off, where 0.25 was allowed and predicting no change gives 0.44. That supports a large change's direction, and not its size. The other quantities are unchecked. No measured shift was compared for Cs.", "limits": "There is no silicon channel, gate metal or fixed charge, and the layer was put at the interface by hand. The potentials have no explicit long-range electrostatics. PET-MAD's energies favour large dipoles more than r²SCAN's do, so it probably exaggerates differences between layers. The slab's free faces can set its gap. The melt's height is fixed by an assumed volume for each oxide, which the added thickness mostly repeats.", "note": "This is one small glass. Its step scatters from glass to glass by 0.6 to 1.2 V, depending on the layer, so only the mean of many is a prediction. A state's shares are as the DFT code divides it among the atoms, and another division would give other shares.", "zero_of_the_shifts": "The blank only adds HfO₂ to HfO₂, which should shift nothing, yet its vacuum step lies 0.26 ± 0.05 V from that of the stack with no layer, for an unknown cause. So the zero of these shifts is unsure by about that much, and those from the blank were mostly more negative than the measured ones.", "threshold_shift_of_all_cells_V": {"mean": -0.837, "standard_error": 0.093, "cells": 128, "mean_from_the_stack_with_no_layer": -0.572}, "r2SCAN": {"vacuum_step_hafnia_less_silica_eV": -0.227, "slab_gap_eV": 3.566, "highest_filled_state_shares": {"O": 0.95, "Si": 0.0, "Hf": 0.05, "Ta": 0.0, "Cs": 0.0}, "lowest_empty_state_shares": {"O": 0.34, "Si": 0.01, "Hf": 0.01, "Ta": 0.65, "Cs": 0.0}, "threshold_shift_V": -1.717, "largest_force_left_eV_per_angstrom": 0.055, "dopants": {"Cs": {"effective_coordination_number": 6.19, "oxygen_bond_angstrom": 3.203, "share_of_its_oxygens_on_Si": 0.0, "share_of_its_oxygens_on_Hf": 0.64}, "Ta": {"effective_coordination_number": 4.89, "oxygen_bond_angstrom": 1.926, "share_of_its_oxygens_on_Si": 0.19, "share_of_its_oxygens_on_Hf": 0.38}}, "Si_O_Si_bridges": 46, "oxygens_on_one_Si": 4, "O_O_bonds": 0}, "structure_from_the_learned_potentials": {"cell_angstrom": [10.5, 10.5, 30.0], "elements": "O O O O O Si Si O Si Si Si Si O O O O O O Si O O O Si O Si Si O Si Si O O O O O O Si O O O O Si O O O O Si Si Si O O O Si Si Si O O O O O O O Si O O O Si O O Si Si O O Hf Hf O Hf Hf O Hf O O O O O Hf O O O O Hf O O Hf Hf Hf Hf Hf O Hf O O Hf Hf O O O O O O O O Hf O O Hf O Hf O O O O O Hf O O Hf O O O O O Hf O O O O Hf O Hf O O O Hf O O Ta Ta O Ta O O O O O O O O O O Ta Cs Cs O O O O Ta Ta", "tags": "111000101010110100111100010011000101110011101011010100111101110001110000212121122211121111122121111122212111222222222221211111122122211121121222111111111111111111111111", "positions_angstrom": [[7.837, 0.56, 10.169], [1.414, 7.786, 9.857], [0.262, 8.574, 12.354], [3.056, 2.138, 5.299], [9.836, 2.84, 7.592], [6.588, 8.017, 8.549], [9.686, 7.225, 12.294], [6.633, 6.939, 7.345], [2.89, 8.23, 9.371], [5.746, 5.693, 6.857], [7.582, 3.996, 12.425], [9.728, 3.36, 6.038], [8.136, 7.693, 12.122], [4.492, 1.496, 11.914], [7.892, 8.933, 8.394], [9.826, 9.388, 10.142], [4.562, 0.267, 6.467], [6.863, 2.815, 7.532], [6.882, 6.834, 11.494], [2.632, 2.611, 10.039], [8.39, 2.758, 11.724], [6.562, 7.337, 9.997], [1.737, 2.535, 6.133], [1.404, 1.349, 7.209], [3.181, 6.99, 6.712], [0.83, 6.276, 9.97], [0.522, 5.616, 8.541], [4.098, 9.515, 7.333], [0.027, 9.949, 11.47], [4.874, 9.509, 12.718], [2.936, 9.624, 8.485], [5.341, 8.984, 8.222], [10.031, 4.957, 6.163], [1.474, 0.209, 11.349], [1.696, 6.51, 6.311], [1.458, 1.754, 10.818], [3.844, 8.274, 10.657], [2.966, 7.733, 13.112], [3.284, 7.019, 8.347], [5.412, 4.876, 8.218], [5.318, 0.527, 12.928], [0.254, 1.721, 9.754], [7.388, 5.294, 11.457], [1.871, 3.975, 6.901], [5.547, 2.93, 9.929], [6.883, 3.196, 5.937], [2.42, 3.866, 11.129], [5.014, 2.976, 11.469], [3.531, 8.483, 6.21], [1.339, 2.927, 11.985], [0.426, 2.668, 5.177], [4.262, 8.113, 12.209], [5.512, 3.273, 8.332], [0.095, 1.511, 8.165], [10.056, 6.391, 10.955], [10.056, 6.562, 13.688], [3.876, 4.103, 11.74], [1.891, 5.296, 10.693], [6.562, 4.777, 5.808], [6.899, 0.696, 12.599], [9.505, 0.45, 12.215], [8.688, 10.065, 9.196], [9.449, 0.382, 8.067], [4.343, 6.039, 6.132], [8.344, 2.953, 5.33], [8.131, 1.146, 11.672], [6.099, 3.387, 12.594], [5.498, 7.039, 12.333], [0.892, 5.282, 7.003], [4.426, 1.811, 6.09], [4.299, 2.592, 7.513], [5.72, 2.302, 5.242], [7.426, 1.728, 24.393], [0.432, 2.733, 20.685], [2.174, 0.584, 24.812], [2.114, 0.143, 19.645], [3.926, 1.735, 24.392], [5.565, 9.382, 21.062], [7.382, 8.101, 20.629], [2.171, 5.838, 24.82], [0.423, 2.988, 22.814], [9.174, 8.278, 24.762], [4.022, 6.543, 19.143], [2.146, 1.576, 21.075], [3.976, 2.636, 20.696], [5.678, 0.584, 24.816], [3.933, 4.049, 19.344], [9.208, 9.371, 21.075], [3.692, 1.292, 19.117], [7.532, 2.667, 20.711], [9.188, 4.15, 21.164], [0.421, 5.513, 23.006], [3.921, 6.988, 24.39], [9.245, 0.131, 19.31], [9.174, 9.646, 23.283], [5.683, 5.354, 19.483], [0.453, 8.021, 20.68], [5.741, 4.09, 21.152], [9.191, 5.433, 19.527], [9.27, 6.861, 20.879], [9.171, 5.836, 24.823], [0.423, 1.731, 24.393], [5.675, 9.649, 23.287], [5.55, 9.824, 17.126], [5.673, 5.84, 24.819], [2.139, 6.84, 20.84], [0.515, 1.362, 19.078], [2.151, 4.082, 21.175], [7.426, 0.263, 22.995], [5.673, 3.026, 24.767], [9.174, 3.023, 24.775], [2.173, 9.652, 23.284], [2.17, 8.279, 24.756], [0.423, 8.239, 22.803], [7.424, 6.985, 24.392], [0.423, 0.266, 22.997], [9.173, 4.395, 23.3], [7.433, 2.986, 22.814], [5.67, 8.28, 24.762], [7.478, 2.118, 15.833], [3.924, 8.24, 22.804], [2.345, 5.279, 17.411], [2.301, 5.291, 19.504], [2.151, 9.352, 21.21], [7.347, 9.667, 19.31], [5.408, 0.044, 19.079], [0.482, 6.615, 18.798], [7.428, 8.235, 22.806], [3.922, 5.512, 23.007], [0.292, 5.115, 15.694], [3.927, 0.266, 23.0], [5.674, 4.4, 23.298], [2.175, 3.025, 24.767], [5.746, 1.726, 17.551], [7.45, 6.636, 19.126], [8.413, 4.516, 16.66], [0.422, 6.987, 24.389], [7.557, 4.134, 19.273], [3.968, 7.951, 20.678], [9.172, 0.579, 24.813], [0.401, 4.18, 19.243], [7.425, 5.512, 23.006], [2.171, 4.398, 23.296], [3.925, 2.988, 22.81], [0.495, 9.355, 19.194], [0.986, 6.393, 16.872], [8.903, 5.646, 15.222], [1.881, 7.706, 15.83], [7.158, 3.148, 17.456], [5.721, 6.867, 20.956], [3.746, 9.296, 19.165], [5.819, 1.592, 20.498], [10.236, 9.194, 14.809], [7.386, 9.853, 15.167], [9.629, 7.136, 16.638], [8.214, 4.502, 13.819], [9.206, 1.543, 20.941], [8.055, 1.841, 18.705], [5.85, 4.486, 17.527], [8.809, 8.806, 15.899], [4.886, 7.067, 16.107], [1.491, 2.338, 16.14], [9.106, 9.9, 17.328], [5.048, 0.925, 14.485], [7.739, 7.129, 15.187], [2.246, 10.161, 14.34], [6.218, 0.641, 15.951], [1.523, 8.604, 14.164]]}, "structure_after_r2SCAN": {"cell_angstrom": [10.5, 10.5, 30.0], "elements": "O O O O O Si Si O Si Si Si Si O O O O O O Si O O O Si O Si Si O Si Si O O O O O O Si O O O O Si O O O O Si Si Si O O O Si Si Si O O O O O O O Si O O O Si O O Si Si O O Hf Hf O Hf Hf O Hf O O O O O Hf O O O O Hf O O Hf Hf Hf Hf Hf O Hf O O Hf Hf O O O O O O O O Hf O O Hf O Hf O O O O O Hf O O Hf O O O O O Hf O O O O Hf O Hf O O O Hf O O Ta Ta O Ta O O O O O O O O O O Ta Cs Cs O O O O Ta Ta", "tags": "111000101010110100111100010011000101110011101011010100111101110001110000212121122211121111122121111122212111222222222221211111122122211121121222111111111111111111111111", "positions_angstrom": [[7.853, 0.495, 10.178], [1.452, 7.754, 9.883], [0.32, 8.497, 12.342], [3.056, 2.138, 5.299], [9.836, 2.84, 7.592], [6.588, 8.017, 8.549], [9.763, 7.144, 12.31], [6.633, 6.939, 7.345], [2.908, 8.226, 9.377], [5.746, 5.693, 6.857], [7.66, 3.93, 12.37], [9.728, 3.36, 6.038], [8.211, 7.618, 12.135], [4.55, 1.456, 11.975], [7.892, 8.933, 8.394], [9.871, 9.358, 10.125], [4.562, 0.267, 6.467], [6.863, 2.815, 7.532], [6.957, 6.782, 11.475], [2.673, 2.542, 10.055], [8.426, 2.69, 11.636], [6.626, 7.32, 9.987], [1.737, 2.535, 6.133], [1.404, 1.349, 7.209], [3.181, 6.99, 6.712], [0.879, 6.237, 9.976], [0.522, 5.616, 8.541], [4.098, 9.515, 7.333], [0.064, 9.875, 11.481], [4.936, 9.444, 12.657], [2.936, 9.624, 8.485], [5.341, 8.984, 8.222], [10.031, 4.957, 6.163], [1.496, 0.165, 11.335], [1.696, 6.51, 6.311], [1.47, 1.712, 10.819], [3.909, 8.244, 10.618], [3.035, 7.609, 13.036], [3.284, 7.019, 8.347], [5.412, 4.876, 8.218], [5.383, 0.447, 12.946], [0.275, 1.714, 9.745], [7.458, 5.241, 11.418], [1.871, 3.975, 6.901], [5.537, 2.909, 9.926], [6.883, 3.196, 5.937], [2.452, 3.809, 11.133], [5.05, 2.93, 11.49], [3.531, 8.483, 6.21], [1.341, 2.897, 11.968], [0.426, 2.668, 5.177], [4.328, 8.044, 12.169], [5.512, 3.273, 8.332], [0.095, 1.511, 8.165], [10.112, 6.321, 10.957], [10.166, 6.431, 13.665], [3.893, 4.034, 11.78], [1.959, 5.234, 10.637], [6.562, 4.777, 5.808], [6.956, 0.652, 12.609], [9.544, 0.385, 12.216], [8.719, 10.034, 9.198], [9.449, 0.382, 8.067], [4.343, 6.039, 6.132], [8.344, 2.953, 5.33], [8.176, 1.084, 11.668], [6.161, 3.368, 12.572], [5.563, 6.97, 12.294], [0.892, 5.282, 7.003], [4.426, 1.811, 6.09], [4.299, 2.592, 7.513], [5.72, 2.302, 5.242], [7.724, 1.223, 24.336], [0.731, 2.272, 20.625], [2.471, 0.08, 24.755], [2.408, -0.315, 19.593], [4.223, 1.23, 24.335], [5.842, 8.902, 20.998], [7.677, 7.627, 20.587], [2.468, 5.333, 24.763], [0.72, 2.483, 22.757], [9.471, 7.773, 24.705], [4.318, 6.087, 19.088], [2.441, 1.096, 21.024], [4.261, 2.181, 20.633], [5.975, 0.079, 24.759], [4.212, 3.591, 19.257], [9.511, 8.886, 21.02], [3.988, 0.833, 19.063], [7.823, 2.201, 20.66], [9.49, 3.659, 21.095], [0.718, 5.008, 22.948], [4.218, 6.483, 24.333], [9.533, -0.319, 19.287], [9.471, 9.141, 23.226], [5.972, 4.902, 19.446], [0.73, 7.56, 20.623], [6.019, 3.608, 21.087], [9.475, 4.976, 19.493], [9.562, 6.375, 20.855], [9.468, 5.331, 24.766], [0.72, 1.226, 24.336], [5.972, 9.144, 23.23], [5.89, 9.435, 17.082], [5.97, 5.335, 24.762], [2.407, 6.359, 20.745], [0.812, 0.919, 19.028], [2.454, 3.604, 21.091], [7.723, -0.242, 22.938], [5.97, 2.522, 24.71], [9.472, 2.518, 24.718], [2.47, 9.147, 23.227], [2.467, 7.774, 24.699], [0.72, 7.734, 22.746], [7.721, 6.48, 24.335], [0.72, -0.239, 22.94], [9.47, 3.89, 23.244], [7.73, 2.481, 22.757], [5.967, 7.776, 24.705], [7.77, 1.706, 15.778], [4.221, 7.735, 22.747], [2.597, 4.981, 17.309], [2.593, 4.834, 19.416], [2.441, 8.863, 21.137], [7.642, 9.226, 19.308], [5.701, -0.425, 19.056], [0.684, 6.2, 18.724], [7.725, 7.73, 22.749], [4.22, 5.008, 22.95], [0.531, 4.856, 15.598], [4.224, -0.239, 22.943], [5.971, 3.896, 23.24], [2.472, 2.521, 24.71], [6.022, 1.366, 17.502], [7.753, 6.193, 19.078], [8.689, 4.151, 16.594], [0.719, 6.482, 24.332], [7.829, 3.696, 19.232], [4.249, 7.481, 20.624], [9.469, 0.074, 24.756], [0.706, 3.734, 19.17], [7.723, 5.007, 22.949], [2.468, 3.894, 23.239], [4.222, 2.483, 22.753], [0.768, 8.906, 19.122], [1.22, 6.099, 16.816], [9.117, 5.364, 15.216], [2.077, 7.474, 15.791], [7.456, 2.741, 17.413], [6.012, 6.394, 20.906], [4.042, 8.831, 19.104], [6.112, 1.127, 20.441], [10.37, 8.986, 14.794], [7.554, 9.515, 15.003], [9.876, 6.855, 16.54], [8.357, 4.338, 13.753], [9.495, 1.064, 20.89], [8.36, 1.426, 18.653], [6.155, 4.083, 17.47], [8.937, 8.497, 15.846], [5.061, 6.62, 16.074], [1.802, 2.071, 16.235], [9.24, 9.552, 17.282], [5.176, 0.736, 14.531], [7.872, 6.79, 15.273], [2.375, 9.993, 14.388], [6.446, 0.304, 15.895], [1.649, 8.44, 14.186]]}, "run_times": ["melt and quench of 2 cells with the learned potential PET-MAD, 64 runs (168 atoms): 2,110 to 6,771 s each on 4 vCPUs (AMD EPYC, Intel Xeon).", "r²SCAN relaxation, 128 runs (168 atoms): 144 to 1,174 s each on 16 vCPUs (AMD EPYC, Intel Xeon).", "HSE06 single point, 4 runs (168 atoms): 467 to 1,101 s each on 16 vCPUs (AMD EPYC)."]}